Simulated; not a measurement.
{"formula": "Ti13Bi3", "space_group": "Amm2", "property": "plasma frequency and Fermi velocity", "method": {"name": "r²SCAN", "program": "The DFT code and BoltzTraP2 26.3.1", "known_error": "In our tests on 28 metals, its plasma frequencies missed the measured ones by 13% in the median and were mostly too high, most of all in the magnets Fe and FeSn, at 1.7 and 2.6 times the measured."}, "notes": ["BoltzTraP2 interpolated the bands from 324 irreducible k-points. The sums over the Fermi surface are at 300 K, without spin–orbit coupling. The plasma frequency is Drude's, unscreened. All electrons are taken to have one mean free path λ, which isn't calculated. Correlations that make electrons heavier are left out.", "These are the figures of the magnetic order that is given, and can change much with that order.", "The remaining notes are on the crystal's structure and ground state.", "r²SCAN can give a metal moments that are too large, or that the real one lacks, and can choose the wrong order."], "structure": {"cell": {"a": 7.459, "b": 8.771, "c": 9.243}, "sites": [["Ti", "2a", 0, 0, 0], ["Ti", "2a", 0, 0, 0.4747], ["Ti", "2b", 0.5, 0, 0.4836], ["Ti", "4c", 0.2508, 0, 0.2584], ["Ti", "4d", 0, 0.2272, 0.2367], ["Ti", "4e", 0.5, 0.2422, 0.7431], ["Ti", "8f", 0.2468, 0.2486, 0.4845], ["Bi", "2b", 0.5, 0, 0.0263], ["Bi", "4c", 0.2337, 0, 0.7234]], "relaxed_in": "r²SCAN", "starting_structure": "a calculated one from the Alexandria database"}, "values": {"plasma_frequency_eV": 1.47, "rms_fermi_velocity_1e5_m_per_s": 1.68, "resistivity_times_mean_free_path_1e-16_ohm_m2": 42.0, "lowest_plasma_frequency_eV": 1.31, "highest_plasma_frequency_eV": 1.68, "resistivity_times_mean_free_path_along_best_axis_1e-16_ohm_m2": 32.9, "resistivity_times_mean_free_path_along_worst_axis_1e-16_ohm_m2": 50.9, "spin_polarisation_of_current_percent": 26}, "ground_state": {"method": "r²SCAN", "program": "dft", "energy_above_hull_meV_per_atom": 53, "magnetic_order": "ferrimagnetic"}, "notes_on_the_results": {"notes": ["The plasma frequency is 1.68 eV along c, 1.39 along b and 1.31 along a, with a root mean square of 1.47.", "The resistivity times λ is 32.9 × 10⁻¹⁶ Ω m² along c, 46.9 along b and 50.9 along a, with a harmonic mean of 42.0.", "The mean plasma frequency is 1.17 eV for the majority spin and 0.89 eV for the minority spin, which add in squares. In these sums the two spins have 0.38 and 0.18 states per eV and atom, with root-mean-square velocities of 1.62 and 1.81 × 10⁵ m/s. With one relaxation time, the current's spin polarisation is 26%, in favour of the majority spin."]}, "run_times": {"this_property": ["r²SCAN single point with band energies, 5 runs (16 atoms, 288 k-points, spin-polarised): from 83 s (bands at 324 k-points) to 3.6 min (bands at 320 k-points) on 16 vCPUs, summing to 12 min.", "BoltzTraP2, band interpolation and Boltzmann transport, 3 runs (16 atoms): from 5 s (22 bands, 48 irreducible k-points) to 6 s (23 bands, 324 irreducible k-points) on 4 vCPUs (AMD EPYC), summing to 16 s.", "Together these used 3.1 vCPU-hours."]}}